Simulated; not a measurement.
{"formula": "Ba2Ag3Ga5", "space_group": "P-4m2", "property": "orbital make-up of the electronic states", "method": {"name": "r²SCAN, with Löwdin's projections of the states", "program": "our DFT code", "known_error": "In our tests on 61 crystals, our DFT code and VASP agreed within 0.05 eV on a centre and 1 point on a share nine times in ten, but another choice of orbitals often changes a share by 10 to 60% of itself, and typically moves a centre by 0.1 eV, or by 0.3 for an early metal's d and 0.7 for a metal's p."}, "notes": ["Our DFT code projects the states on free atoms' orbitals, made orthogonal by Löwdin's method, and our own script averages over energy, so counts and shares are approximate.", "A shell's centre is the mean energy of the middle 80% of its filled states, over all its element's atoms, and its marks are the means around their 10% and 90% points. Its count includes its share of the bonds, so a formally empty shell has one too.", "Energies are from the Fermi level, and states are counted down to −12 eV, or −17 for Ba 5p, Ga 4s and Ga 4p. A shell may have gaps between its marks, so its centre is a mean and needn't be a level. Weight in a distant band can pull a mark far out, and the centre too.", "Densities of states are of both spins, and are converged to about 5%, except beside narrow peaks and in dips. Those at the Fermi level are averaged over about 0.1 eV, so beside a steep edge they take in its tail.", "The rest of the states lies in shells that aren't named, such as most elements' outer s, or in no orbital, as between the atoms. Most metals' empty p shells aren't projected on, so their neighbours' counts and shares take in part of that weight.", "The empty d shell of Ba is projected on for the shares, and not for the counts.", "The d shell of Ba is wide enough to take in part of the neighbours' states, so its weight at the Fermi level can be too high.", "These states are calculated without spin–orbit coupling, which would split Ba 5p."], "values": {"filled_shells": {"Ba 5p": {"electrons_per_atom": 5.9, "centre_eV": -13.68, "lower_mark_eV": -13.8, "upper_mark_eV": -12.9}, "Ag 4d": {"electrons_per_atom": 9.8, "centre_eV": -5.02, "lower_mark_eV": -5.8, "upper_mark_eV": -3.9}, "Ga 4s": {"electrons_per_atom": 1.3, "centre_eV": -6.0, "lower_mark_eV": -8.9, "upper_mark_eV": -2.0}, "Ga 4p": {"electrons_per_atom": 2.4, "centre_eV": -2.76, "lower_mark_eV": -7.9, "upper_mark_eV": -0.4}}, "states_at_the_fermi_level_per_eV_per_atom": 0.41, "mean_states_per_eV_per_atom_in_ranges_from_the_fermi_level": {"−1.5 to 0 eV": 0.41, "−0.3 to 0 eV": 0.4, "0 to 0.3 eV": 0.43, "0 to 1.5 eV": 0.39}, "shares_at_the_fermi_level_percent": {"Ga 4p": 54, "Ba 5d": 22, "Ga 4s": 7, "Ag 4d": 4, "the rest": 12}, "states_at_the_fermi_level_per_eV_per_atom_of_its_element": {"Ba 5d": 0.46, "Ag 4d": 0.055, "Ga 4s": 0.058, "Ga 4p": 0.45}}, "structure": {"cell": {"a": 4.568, "c": 11.148}, "sites": [["Ba", "2g", 0, 0.5, 0.2563], ["Ag", "1a", 0, 0, 0], ["Ag", "2g", 0, 0.5, 0.8647], ["Ga", "1b", 0.5, 0.5, 0], ["Ga", "1c", 0.5, 0.5, 0.5], ["Ga", "1d", 0, 0, 0.5], ["Ga", "2g", 0, 0.5, 0.6264]], "relaxed_in": "r²SCAN", "starting_structure": "a calculated one from the Alexandria database"}, "ground_state": {"method": "r²SCAN", "program": "our DFT code", "energy_above_hull_meV_per_atom": 34, "magnetic_order": "none"}, "notes_on_the_results": {"notes": ["Within 1.5 eV of the Fermi level the density of states, per eV and atom and averaged over about 0.1 eV, is highest (0.53) at +0.80 eV. Within 1.5 eV of the Fermi level it is lowest (0.29) at +0.60 eV."]}, "run_times": {"this_property": ["Our DFT code, r²SCAN single point with density of states, 2 runs (10 atoms, 256 k-points, 1,350-point k-mesh for the density of states): 54 to 55 s each on 16 vCPUs (Intel Xeon).", "Of these, the runs added for the analysis of the shells (methods run: r²SCAN) used 14 vCPU-minutes.", "Of these, the runs added for the analysis of the Fermi level (methods run: r²SCAN) used 15 vCPU-minutes.", "A calculation may also rest on runs that weren't added for it."]}}